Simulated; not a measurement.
{"formula": "CaBi2O5", "space_group": "Cmcm", "property": "plasma frequency and Fermi velocity", "method": {"name": "r²SCAN", "program": "The DFT code and BoltzTraP2 26.3.1", "known_error": "In our tests on 28 metals, its plasma frequencies missed the measured ones by 13% in the median and were mostly too high, most of all in the magnets Fe and FeSn, at 1.7 and 2.6 times the measured."}, "notes": ["BoltzTraP2 interpolated the bands from 909 irreducible k-points. The sums over the Fermi surface are at 300 K, without spin–orbit coupling. The plasma frequency is Drude's, unscreened. All electrons are taken to have one mean free path λ, which isn't calculated. Correlations that make electrons heavier are left out."], "caution": "The crystal's structure or ground state is in some doubt; see the notes after the results.", "values": {"plasma_frequency_eV": 2.96, "rms_fermi_velocity_1e5_m_per_s": 4.68, "resistivity_times_mean_free_path_1e-16_ohm_m2": 28.4, "lowest_plasma_frequency_eV": 0.69, "highest_plasma_frequency_eV": 4.56, "resistivity_times_mean_free_path_along_best_axis_1e-16_ohm_m2": 13.3, "resistivity_times_mean_free_path_along_worst_axis_1e-16_ohm_m2": 371}, "structure": {"cell": {"a": 4.268, "b": 11.043, "c": 11.552}, "sites": [["Ca", "4c", 0, 0.194, 0.25], ["Bi", "8f", 0, 0.1346, 0.5679], ["O", "4c", 0, 0.7906, 0.25], ["O", "8f", 0, 0.0527, 0.1064], ["O", "8f", 0, 0.316, 0.0679]], "relaxed_in": "r²SCAN", "starting_structure": "a calculated one from the Alexandria database"}, "ground_state": {"method": "r²SCAN", "program": "dft", "energy_above_hull_meV_per_atom": 84, "magnetic_order": "none"}, "notes_on_the_results": {"notes": ["The plasma frequency is 4.56 eV along a, 2.23 along c and 0.69 along b, with a root mean square of 2.96.", "The resistivity times λ is 13.3 × 10⁻¹⁶ Ω m² along a, 35.9 along c and 371 along b, with a harmonic mean of 28.4.", "The remaining notes are on the crystal's structure and ground state.", "Another structure of this formula, one from the Materials Project in space group Pbca, lies 76 meV per atom below the crystal.", "By the formula's charges, its Bi has a partly filled s shell, so in the real crystal those ions may split into two valences and open a gap. In our tests BaBiO₃, SrBiO₃ and BiO₂ were metals with one Bi site, but had gaps in lower forms with two."]}, "run_times": {"this_property": ["r²SCAN single point with band energies, 7 runs (16 atoms, 180 k-points): from 10 s (bands at 68 k-points) to 35 s (bands at 909 k-points) on 16 vCPUs (AMD EPYC), summing to 2.5 min.", "BoltzTraP2, band interpolation and Boltzmann transport, 4 runs (16 atoms, 4 bands): from 2 s (68 irreducible k-points) to 5 s (909 irreducible k-points) on 4 vCPUs (Intel Xeon), summing to 13 s.", "Together these used 41 vCPU-minutes."]}}